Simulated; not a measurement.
{"material": "amorphous Al₅₀Hf₅₀ oxynitride with 18% N", "nominal_atomic_percent": {"Al": 19.19, "Hf": 19.19, "N": 11.09, "O": 50.53}, "how_its_cells_were_made": "The learned potential PET-MAD-S 1.6 cooled 6 melts of about 99 atoms (starting temperature 3900 to 4400 K) at 86 to 97 K/ps, with its pressure corrected to DFT's, to 45% of their starting temperature, and then to 300 K in a few ps. VASP, in r²SCAN+rVV10 without spin, then relaxed each glass's atoms and volume at 0 K. Springs kept the hot anions from pairing. So fast a quench leaves more disorder than a real glass has, and the composition may really crystallise or unmix.", "cell": "Number 1 of 6. One cell's values scatter about the glass's.", "atoms_in_the_cell": {"Al": 19, "Hf": 19, "N": 11, "O": 50}, "structure": {"method": "A learned potential's quench, last relaxed in r²SCAN+rVV10 by our DFT code.", "cubic_cell_side_angstrom": 10.443, "positions_angstrom": {"Al": [[2.55, 6.79, 7.95], [8.18, 7.33, 2.42], [0.8, 4.29, 6.78], [8.77, 6.18, 7.08], [4.16, 8.79, 9.44], [3.12, 8.67, 2.05], [6.17, 0.2, 6.71], [8.06, 3.2, 1.23], [0.82, 6.34, 1.92], [7.94, 1.83, 4.27], [6.04, 7.8, 0.55], [5.44, 4.38, 0.46], [1.08, 8.3, 10.25], [7.94, 4.31, 9.32], [3.15, 0.69, 3.59], [7.64, 10.29, 1.85], [10.39, 1.7, 2.74], [5.65, 1.87, 2.16], [3.54, 5.88, 2.83]], "Hf": [[1.25, 7.0, 4.92], [0.64, 1.23, 5.41], [6.36, 3.48, 6.38], [5.52, 6.21, 7.94], [4.56, 8.36, 5.19], [6.36, 5.04, 3.41], [9.62, 4.39, 4.15], [3.37, 3.94, 8.63], [8.64, 9.4, 5.33], [3.42, 3.68, 5.28], [0.47, 0.75, 10.39], [2.73, 3.32, 1.4], [7.99, 8.91, 9.02], [5.8, 1.45, 9.53], [0.78, 9.2, 7.67], [8.85, 1.67, 7.86], [3.23, 0.85, 7.42], [10.37, 9.37, 2.81], [0.37, 4.74, 9.99]], "N": [[4.65, 4.4, 6.99], [5.93, 7.95, 9.13], [2.29, 7.17, 2.68], [9.42, 0.69, 4.28], [4.46, 2.98, 10.16], [9.47, 0.39, 1.56], [2.42, 8.35, 8.94], [6.38, 3.62, 1.9], [7.3, 0.22, 8.34], [10.21, 8.38, 4.7], [10.1, 9.29, 9.49]], "O": [[1.59, 9.35, 1.2], [4.37, 8.44, 0.79], [1.25, 1.9, 1.49], [8.06, 8.98, 3.18], [9.88, 5.29, 6.0], [3.9, 1.79, 2.39], [10.31, 2.73, 6.66], [0.32, 5.79, 3.53], [7.08, 5.67, 6.71], [9.86, 7.57, 1.9], [6.63, 9.13, 5.69], [8.71, 7.97, 7.28], [1.13, 7.32, 6.97], [7.27, 1.43, 5.91], [6.86, 1.05, 3.16], [3.03, 4.26, 3.34], [7.8, 3.36, 7.78], [1.69, 0.52, 8.77], [4.14, 7.24, 6.87], [1.48, 5.1, 8.2], [6.39, 5.13, 9.59], [2.69, 8.28, 5.04], [8.18, 5.89, 3.54], [7.43, 2.65, 10.09], [1.97, 5.05, 5.66], [5.27, 1.82, 7.42], [3.1, 1.68, 5.05], [9.91, 2.15, 9.42], [3.74, 5.87, 9.02], [7.51, 8.85, 0.67], [9.2, 5.42, 8.61], [4.89, 6.45, 3.93], [4.5, 10.06, 6.36], [4.16, 5.2, 1.32], [4.01, 9.61, 3.3], [9.76, 0.11, 6.8], [0.84, 6.61, 0.07], [7.75, 3.62, 4.71], [1.88, 3.37, 9.94], [8.95, 4.47, 0.42], [2.46, 2.81, 7.14], [6.18, 0.67, 0.9], [9.01, 2.89, 2.66], [0.59, 2.86, 4.1], [1.83, 10.33, 6.35], [5.33, 3.65, 4.56], [1.39, 0.32, 3.52], [1.11, 4.62, 1.46], [4.33, 0.07, 9.09], [6.64, 6.65, 1.75]]}}, "density": {"method": "The volume that VASP's r²SCAN+rVV10 gave after the learned potential's quench.", "known_error": "It was 4% from the measured density (root mean square) in 45 oxide glasses and dense films.", "g_per_cm3": 7.08}, "thermal_conductivity": {"method": "Calculated by the harmonic theory of Allen and Feldman, in r²SCAN+rVV10 without spin, by our plane-wave PAW DFT code. That relaxed the cell's atoms again at its volume, to 0.003 eV/Å, and found its force constants by perturbation theory, at 500 eV and Γ. They were interpolated to 4×4×4 wavevectors, with the long-ranged forces of the Born charges. A mode's diffusivity sums its couplings to the others by the heat flux, and we gave that sum's delta function a Gaussian's standard deviation of 1.4 meV, which is four spacings of the lower half of the modes. The modes have Bose–Einstein statistics, and the structure is frozen at every temperature. Anharmonicity, the long free paths of sound waves, any electrons' heat and a film's interfaces are left out.", "known_error": "It usually reads low, and it failed its check on films. For about 55 bulk oxide glasses at room temperature, it gave a median 0.8 of the measured value, and 0.65 to 1.1 for eight in ten. About a quarter of those were measured as diffusivities, which we multiplied by our own heat capacities. For 19 oxide and nitride films the median was 0.8 too, but that range was 0.5 to 1.6, and it predicted the changes between one laboratory's films no better than assuming none. In–Zn and In–Ga–Zn oxides read 0.45 to 0.75, and no oxide of Hf or Zr could be checked. Other temperatures are nearly unchecked, and the cold values can be much lower still, as Si₃N₄'s was at 100 K.", "at_300_k_w_per_m_k": 0.847, "along_x_y_and_z_at_300_k_w_per_m_k": [0.911, 0.785, 0.845], "by_temperature_w_per_m_k": {"100 K": 0.351, "150 K": 0.519, "200 K": 0.659, "250 K": 0.766, "300 K": 0.847, "400 K": 0.952, "500 K": 1.01, "600 K": 1.05}}, "dielectric_response": {"method": "Perturbation theory in r²SCAN+rVV10 by our DFT code, on a shifted 2×2×2 mesh, with the ions' part from the harmonic modes at Γ. One soft mode can dominate that part in a cell.", "known_error": "These weren't themselves checked against measurements. In 356 oxide cells both constants were a median 2% above those of a method in VASP, whose static constant erred by about 25% against measured oxides. That one was 1.6 to 1.8 times too high for five of nine films with much La or Zr, and only 0.4 to 0.6 of the four highest measured constants, those of Nb₂O₅, SrTa₂O₆, LaLuO₃ and a bismuth borate.", "electronic_dielectric_constant": 4.19, "static_dielectric_constant": 16.8, "mean_born_charges_e": {"Al": 2.89, "Hf": 4.79, "N": -2.79, "O": -2.3}}, "run_times": ["r²SCAN+rVV10 relaxation, perturbation theory with a field and Allen–Feldman sums in our DFT code (99 atoms): 589 s on 16 vCPUs (AMD EPYC)."]}